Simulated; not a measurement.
{"formula": "CdGa2S4", "space_group": "I-4", "property": "relaxed structure and ground state", "method": {"name": "B3LYP", "program": "dft", "in_general": "The crystal is relaxed with density functional theory in a plane-wave PAW code, using B3LYP, a hybrid functional that was fitted to molecules, with a fifth of exact exchange, with spin. DFT starts from a learned potential's guess (PET-MAD or PET-OMat) where that lies near the starting structure, and from the starting structure too where the guess goes far. A few collinear magnetic orders are tried wherever a moment survives, and the relaxation keeps the starting symmetry unless such an order lowers it. All this is at 0 K, for perfectly ordered crystals, without zero-point energy, spin–orbit coupling, a Hubbard U or long-range dispersion forces. Here r²SCAN relaxes each crystal first and searches its magnetic orders. B3LYP then relaxes it again on a coarser k-mesh, and its energy is corrected to the usual mesh by the change that r²SCAN shows between the two. In HSE06, where we tested it, that leaves an error of about 2 meV per atom in an insulator, and up to 20 in a metal. Where both functionals give a crystal no moments and a gap of over 0.15 eV, and r²SCAN shows that the coarser mesh displaces its structure, that is corrected in the same way."}, "structure": {"cell": {"a": 5.706, "c": 10.45}, "sites": [["Cd", "2a", 0, 0, 0], ["Ga", "2b", 0, 0, 0.5], ["Ga", "2c", 0, 0.5, 0.25], ["S", "8g", 0.2382, 0.2218, 0.6328]], "relaxed_in": "B3LYP", "starting_structure": "a measured one from the Crystallography Open Database", "before_relaxation": {"space_group": "I-4", "cell": {"a": 5.576, "c": 10.074}, "sites": [["Cd", "2a", 0, 0, 0], ["Ga", "2b", 0, 0, 0.5], ["Ga", "2c", 0, 0.5, 0.25], ["S", "8g", 0.23, 0.24, 0.64]]}}, "values": {"volume_Å3_per_atom": 24.3, "density_g_per_cm3": 3.71, "formation_energy_eV_per_atom": -0.843, "band_gap_eV": 3.27, "least_direct_gap_eV": 3.27, "magnetic_order": "none"}, "measured": ["Measured at an unlisted temperature: a = 5.576 Å and c = 10.074 Å (Hahn et al., Zeitschrift für anorganische und allgemeine Chemie 279, 241, 1955; COD 1537372). The relaxed volume is 8.6% larger. In the measured cell, the relaxed fractional coordinates put every atom within 0.14 Å of its measured place."], "notes_on_the_results": {"notes": ["Relaxed CdGa₂S₄: space group I-4, 7 atoms in the primitive cell, 24.30 Å³ per atom, 3.71 g/cm³", "Neighbours: Cd has 4 S at 2.58 Å [CdS₄ tetrahedron, angles 107 to 115°]. Ga1 has 4 S at 2.32 Å [GaS₄ tetrahedron]. Ga2 has 4 S at 2.31 Å [GaS₄ tetrahedron, angles 106 to 116°]. S has 2 Ga at 2.31 and 2.32 Å (113° apart) and 1 Cd at 2.58 Å. The shortest Cd–Ga distance is 3.87 Å and Ga–Ga 3.87 Å.", "Formation energy: −0.843 eV per atom, from hcp Cd (space group P6_3/mmc), α-Ga (space group Cmce) and orthorhombic S₈ (space group Fddd).", "Magnetism: no moments.", "r²SCAN had relaxed the crystal to 22.84 Å³ per atom.", "Band gap (B3LYP): 3.27 eV, direct, at Γ. On this structure r²SCAN's gap is 2.46 eV, and direct."]}, "run_times": {"this_calculation": ["r²SCAN single point, 4 runs (7 atoms): from 6 s (245 k-points) to 17 s (4×4×4 k-mesh, spin-polarised) on 4 vCPUs, summing to 46 s.", "r²SCAN relaxation (7 atoms, 4×4×4 k-mesh, 4 steps): 9 s on 4 vCPUs (Intel Xeon).", "B3LYP relaxation (7 atoms, 32 k-points, 6 steps): 25 s on 16 vCPUs (AMD EPYC).", "r²SCAN single point with band energies, 2 runs (7 atoms, 4×4×4 k-mesh): 10 s (bands at 18 k-points) and 22 s (bands at 62 k-points) on 4 vCPUs (AMD EPYC).", "B3LYP single point with band energies (7 atoms, 4×4×4 k-mesh, bands at 1 k-point): 21 s on 16 vCPUs (AMD EPYC).", "Together these used 18 vCPU-minutes."]}}